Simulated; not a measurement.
{"formula": "La2GeAt2", "space_group": "R-3m", "property": "relaxed structure and formation energy", "method": {"name": "r²SCAN+rVV10", "program": "our DFT code", "known_error": "On layered crystals in our tests, it missed measured formation enthalpies by 0.08 eV per atom and volumes by 1.9% on average."}, "notes": ["A learned potential took the relaxation's first steps, and DFT finished it. No distortion of lower symmetry was looked for, except any that an order of spins or orbitals brings, so the crystal may be unstable against one.", "The values with spin–orbit coupling rest on a further run, with no atom moved. All the others leave it out. In our tests on six compounds, our DFT code and VASP differed by 0.01 eV per atom on average in the coupling's effect on the formation energy.", "The hull is built from a list of measured and predicted phases of these elements, in the same method. Most of those were relaxed by a learned potential and then loosely by DFT, which in a few left the potential's cell as it was.", "Nearly all the compounds of At from which the hull is built are copies of like elements' compounds, so a missing competing phase is likelier than usual.", "Spin–orbit coupling, left out unless a result names it, is strong in At. In our r²SCAN tests it raised four astatides' formation energies by 0.2 eV per At atom, lowered KAtF₄'s by as much, and narrowed the astatides' gaps by up to 0.9 eV.", "Astatine has no stable isotope, so this crystal is radioactive.", "Its two gaps alone don't show whether spin–orbit coupling has inverted the bands.", "With spin–orbit coupling a gap in r²SCAN+rVV10 is usually too narrow, unless the bands are inverted, so it needn't be nearer the real one than the gap without."], "caution": "Some of these results are doubtful; see the notes after them.", "structure": {"cell": {"a": 4.492, "c": 33.33}, "sites": [["La", "6c", 0, 0, 0.3834], ["Ge", "3a", 0, 0, 0], ["At", "6c", 0, 0, 0.2177]], "relaxed_in": "r²SCAN+rVV10", "before_relaxation": {"source": "a guess, made by putting other elements into another crystal's structure, with its cell estimated from like compounds, by learned potentials and a fit to DFT's volumes", "space_group": "R-3m", "cell": {"a": 4.521, "c": 34.275}, "sites": [["La", "6c", 0, 0, 0.3835], ["Ge", "3a", 0, 0, 0], ["At", "6c", 0, 0, 0.218]]}}, "values": {"formation_energy_eV_per_atom": -1.341, "energy_above_hull_meV_per_atom": 0, "band_gap_eV": 0.57, "gap_is_direct": false, "least_direct_gap_eV": 0.58, "density_g_per_cm3": 6.59, "volume_Å3_per_atom": 38.82, "magnetic_order": "none", "formation_energy_with_spin_orbit_eV_per_atom": -1.264, "band_gap_with_spin_orbit_eV": 0.33, "least_direct_gap_with_spin_orbit_eV": 0.5, "dimensions_of_bonding": 2, "is_polar": false, "nearest_neighbours_Å": {"La–Ge": 3.08, "La–At": 3.39}, "neighbours": {"La": "3 Ge at 3.08 Å and 3 At at 3.39 Å", "Ge": "6 La at 3.08 Å [octahedron, angles 87 to 93°]", "At": "3 La at 3.39 Å"}, "lowest_mixture_of_other_formulas": [{"formula": "La6Ge3At5", "space_group": "C2/m", "share_of_atoms": 0.772, "formation_energy_eV_per_atom": -1.305, "structure_is_by_analogy": true}, {"formula": "LaAt3", "space_group": "Cmcm", "share_of_atoms": 0.138, "formation_energy_eV_per_atom": -1.492, "structure_is_by_analogy": true}, {"formula": "La5Ge5At3", "space_group": "C2/m", "share_of_atoms": 0.09, "formation_energy_eV_per_atom": -1.136, "structure_is_by_analogy": true}], "energy_above_that_mixture_meV_per_atom": -25}, "notes_on_the_results": {"notes": ["With a gap as narrow as this crystal's, r²SCAN+rVV10 can put the wrong valley lowest, as it does in Ge.", "The strongest bonds, judged by their lengths, form layers, and the shortest contact between those is At–At at 4.28 Å.", "The formation energy is relative to double hcp La, diamond Ge and solid At₂ (a calculated form, as the solid has never been made).", "Another structure of this formula, one built by analogy with a form of La₂GeI₂, in space group P-3m1, lies 2 meV per atom above the crystal, which counts as a tie, and has nearly the same volume.", "The relaxed crystal is itself among the listed phases, one built by analogy with a form of La₂GeI₂.", "No moments survive from a start with parallel spins.", "The band gap is indirect, from Γ to the zone-boundary point k = (0.5, 0, 0.5). The least direct gap lies at the zone-boundary point k = (0.5, 0, 0.5). Here k is in the reciprocal axes of the conventional cell.", "At its size, the gap in r²SCAN+rVV10 is typically 20 to 40% too narrow, by our tests, and can be under half the real one."]}, "run_times": {"relaxation_and_ground_state": ["The learned potential PET-MAD, first guess at the structure, which DFT may not use (5 atoms): 9 s on 4 vCPUs (AMD EPYC).", "Our DFT code, r²SCAN+rVV10 single point, 3 runs (5 atoms): from 15 s (100 k-points) to 57 s (50 k-points, spin-polarised) on 4 vCPUs (Intel Xeon), summing to 1.9 min.", "Our DFT code, r²SCAN+rVV10 relaxation (5 atoms, 100 k-points, 22 steps): 5.8 min on 4 vCPUs (Intel Xeon).", "Our DFT code, r²SCAN+rVV10 relaxation (5 atoms, 242 k-points, 2 steps): 9 s on 16 vCPUs (AMD EPYC).", "Our DFT code, r²SCAN+rVV10 single point with band energies, 2 runs (5 atoms, 121 k-points): 21 s (bands at 35 k-points) and 35 s (bands at 95 k-points) on 4 vCPUs (Intel Xeon).", "Our DFT code, r²SCAN+rVV10+SOC single point with band energies (5 atoms, 100 k-points, bands at 7 k-points): 77 s on 4 vCPUs (Intel Xeon).", "Our DFT code, r²SCAN+rVV10+SOC single point with band energies (5 atoms, 100 k-points, with a search for the band edges over many further k-points): 2.2 min on 16 vCPUs (Intel Xeon).", "Together these used 79 vCPU-minutes."]}}